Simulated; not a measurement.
{"fragment": "CHCHCHCHCH", "formula": "C5H5", "face": "C49-TiSi₂(021)", "about": "Part of a network of reactions for the thermal atomic layer deposition of TiSi2 on itself. The slab was cut from the crystal at rev-vdW-DF2's lattice (a = 3.537, b = 13.585, c = 3.572 Å), and is 8.6 Å thick, with its lowest 56% of atoms held and Si outermost. In rev-vdW-DF2 it had the lowest surface energy, by only 0.1%, of 34 endings of 9 low-index faces that aren't polar, each in its smallest cell, at chemical potentials midway between those of the film's equilibria with its two neighbouring solids. In rev-vdW-DF2's tests of this slab with Cl, CO and an adatom, a finer k-mesh than the energies' moved an energy of adsorption by up to 0.010 eV (0.7%), a wider cell (where the site was the same) by 0.01 eV (0.8%), and more held layers by 0.04 eV (3.3%), where the percentages are of those energies' mean size. By rev-vdW-DF2's static energies this ending would take up more Si even at the film's Si-poor limit, so a lone fragment here binds to a face that would probably be partly covered. The solid TiSi2 of a cycle's reactions is the usual form, against which this one's static energy is -0.015 eV an atom in rev-vdW-DF2. The film is taken to be this form of the crystal, though it may grow in another, or be amorphous.", "method": "Plane-wave PAW DFT. rev-vdW-DF2 made the structures and vibrations, from starts that learned potentials proposed, and r²SCAN+rVV10, optB88-vdW and RPBE are single points on those structures. optB88-vdW is close kin to rev-vdW-DF2, so their agreement shows little, and RPBE has no dispersion, so it binds large fragments too weakly. A star marks what is adsorbed. Each fragment is alone in its cell on a clean face, where a film that grows is crowded and rough. Energies are electronic, with no zero-point energy unless they say so. The slab is Ti30Si60, with its lowest 50 atoms held, in a cell of 1.36 nm² by 25 Å, with a dipole correction. Its k-mesh is 2×2 shifted for structures and 3×3 for energies, which are extrapolated from a Gaussian smearing of 0.2 eV. Each energy had a search for lower electronic states. rev-vdW-DF2's also tested for a magnet, and the other methods have spin only where it found one. Free molecules and solids were relaxed in rev-vdW-DF2 too, in cells and meshes of their own, and each method has one cutoff for them and the slab. Atoms count as bonded within 1.22 times the sum of their covalent radii plus 0.1 Å, and hollows of different stacking aren't told apart. Wavenumbers are with the slab held still, so by the reduced mass the stretch of a bond to one of its atoms is too low, by up to about half where that atom is much the lighter.", "search": "The learned potential PET-MAD relaxed 112 starts, which were made by docking it at random sites. It then tried 96 changes to the lowest. Another learned potential relaxed 144 more starts. DFT relaxed 5 of the proposed structures.", "known_errors": ["Against 9 binding energies of H, O and small molecules on Ru, Rh and Ir, derived from measurements, the mean absolute error was 0.33 eV (29% of the mean size) in rev-vdW-DF2, 0.49 (43%) in r²SCAN+rVV10, 0.33 (29%) in optB88-vdW and 0.29 (25%) in RPBE. In rev-vdW-DF2, all of them were too strong. RPBE's error is mostly that of NH₃ and two alkanes, which it binds too weakly or not at all. In rev-vdW-DF2, 7 differences between them of over 0.2 eV (0.61 on average) were 25% off, and 100% had the right sign. So rev-vdW-DF2 missed our pass mark (0.2 eV and 25%, with differences under 50% off and 85% right in sign). Trends between faces are barely tested. No measured case had a halogen, a precursor or a large ligand, or was on Mo or a compound.", "A random 75 early fragments were searched again, about three times as hard and from another seed. In rev-vdW-DF2 that found a state over 0.1 eV lower (3% of a mean formation energy) in 6 of them, by at most 0.8 eV. The larger ones among them had had about 50 to 65 starts on PET-MAD, where later ones have 112."], "first_starts_that_became_something_else_on_PET-MAD": {"(Cp)*": 3, "cyclo[CH(CHCH)CHCH]*": 3}, "formation_energy_eV": {"reaction": "5 CH4(g) → CHCHCHCHCH* + 7.5 H2(g)", "rev-vdW-DF2": 5.07, "r²SCAN+rVV10": 5.76, "optB88-vdW": 5.11, "RPBE": 6.94, "range": "1.87 eV, 33% of their mean size (0.69 eV without RPBE)", "signs": "agree"}, "in_rev-vdW-DF2": {"bonded": "C to 1 Si and 1 Ti (×2); C to 1 Ti (×2)", "bonds_to_the_slab_Å": {"C1–Si(s)": [1.87], "C1–Ti(s)": [2.37], "C3–Ti(s)": [2.47], "C7–Ti(s)": [2.47], "C9–Si(s)": [1.87], "C9–Ti(s)": [2.37]}, "own_bonds_Å": {"C1–C3": 1.4, "C3–C5": 1.42, "C5–C7": 1.42, "C7–C9": 1.4}, "bader_charge_e": -1.94, "bader_charges_e": {"C1": -0.88, "C3": -0.11, "C5": -0.16, "C7": -0.11, "C9": -0.88}, "work_function_eV": {"clean": 4.95, "with_it": 4.54}, "d_band_centre_of_the_bonded_atoms_when_clean_eV": 1.01, "largest_move_of_a_slab_atom_Å": 0.29, "wavenumbers_cm-1": "157 180 270 271 310 424 437 463 502 591 678 737 739 843 844 880 1008 1061 1156 1194 1263 1287 1380 1391 1511 2892 3051 3051 3062 3063", "poses_and_their_eV_above_it_on_the_structures_mesh": [["C to 1 Si and 1 Ti (×2); C to 1 Ti (×2)", 0.0], ["C to 1 Si and 1 Ti (×4); C to 1 Ti", 0.09], ["C to 1 Si and 2 Ti; H to 1 Ti; C to 1 Ti; C to 1 Si (×2)", 0.09], ["C to 1 Si and 2 Ti; H to 1 Ti; C to 1 Ti (×2); C to 1 Si; C to 1 Si and 1 Ti", 0.35]], "structure_Å": "C1 0.00 0.00 0.91; H2 -0.72 0.76 1.23; C3 1.29 -0.02 1.47; H4 1.63 0.74 2.17; C5 2.05 -1.16 1.12; H6 1.38 -1.93 0.71; C7 3.29 -1.75 1.47; H8 3.99 -1.30 2.17; C9 3.49 -3.03 0.91; H10 4.34 -3.63 1.23; Ti(s) 1.36 0.71 -0.89; Si(s) -0.56 -1.26 -0.35; Ti(s) 4.00 -1.58 -0.89; Si(s) 2.32 -3.76 -0.35"}, "run_times": ["a search for a fragment's poses with the learned potential PET-MAD (100 atoms): 543 s on 16 vCPUs (Intel Xeon).", "relaxations with a learned potential, and not DFT (100 atoms): 29 s on one shared H100.", "rev-vdW-DF2 relaxation of a slab, 6 runs (90 to 100 atoms): 52 to 129 s each on 16 vCPUs (AMD EPYC, Intel Xeon).", "rev-vdW-DF2 single point on a slab, with a search for lower electronic states, 4 runs (90 to 100 atoms): 31 to 403 s each on 16 vCPUs (AMD EPYC, Intel Xeon).", "r²SCAN+rVV10 single point on a slab, with a search for lower electronic states, 2 runs (90 to 100 atoms): 119 to 476 s each on 16 vCPUs (AMD EPYC, Intel Xeon).", "optB88-vdW single point on a slab, with a search for lower electronic states, 2 runs (90 to 100 atoms): 33 to 73 s each on 16 vCPUs (AMD EPYC, Intel Xeon).", "RPBE single point on a slab, with a search for lower electronic states, 2 runs (90 to 100 atoms): 44 to 54 s each on 16 vCPUs (AMD EPYC).", "rev-vdW-DF2 force constants of an adsorbate by finite differences in the DFT code, 2 runs (100 atoms): 1,582 to 2,353 s each on 16 vCPUs (Intel Xeon)."]}